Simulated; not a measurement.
{"fragment": "Al(EtCp)(CH3)", "formula": "AlC8H12", "abbreviations": {"EtCp": "ethylcyclopentadienyl, C7H9"}, "face": "RuAl(110)", "about": "Part of a network of reactions for the thermal atomic layer deposition of RuAl on itself. The slab was cut from the crystal at rev-vdW-DF2's lattice (a = 2.993 Å), and is 6.3 Å thick, with its lowest 50% of atoms held and Al and Ru outermost. In rev-vdW-DF2 its surface energy is 42% above that of the lowest face that was tried, (100), at chemical potentials midway between those of the film's equilibria with its two neighbouring solids. In rev-vdW-DF2's tests of this slab with Cl, CO and an adatom, a finer k-mesh than the energies' moved an energy of adsorption by up to 0.007 eV (0.4%), a wider cell (where the site was the same) by 0.01 eV (0.6%), and more held layers by 0.05 eV (2.7%), where the percentages are of those energies' mean size. The clean slab has no moment in rev-vdW-DF2, but r²SCAN+rVV10 has a magnetic state that is 1 meV an atom lower, which isn't used.", "method": "Plane-wave PAW DFT. rev-vdW-DF2 made the structures and vibrations, from starts that learned potentials proposed, and r²SCAN+rVV10, optB88-vdW and RPBE are single points on those structures. optB88-vdW is close kin to rev-vdW-DF2, so their agreement shows little, and RPBE has no dispersion, so it binds large fragments too weakly. A star marks what is adsorbed. Each fragment is alone in its cell on a clean face, where a film that grows is crowded and rough. Energies are electronic, with no zero-point energy unless they say so. The slab is Al32Ru32, with its lowest 32 atoms held, in a cell of 1.01 nm² by 25 Å, with a dipole correction. Its k-mesh is 2×2 shifted for structures and 3×3 for energies, which are extrapolated from a Gaussian smearing of 0.2 eV. Each energy had a search for lower electronic states. rev-vdW-DF2's also tested for a magnet, and the other methods have spin only where it found one. Free molecules and solids were relaxed in rev-vdW-DF2 too, in cells and meshes of their own, and each method has one cutoff for them and the slab. Atoms count as bonded within 1.22 times the sum of their covalent radii plus 0.1 Å, and hollows of different stacking aren't told apart. Wavenumbers are with the slab held still, so by the reduced mass the stretch of a bond to one of its atoms is too low, by up to about half where that atom is much the lighter.", "search": "The learned potential PET-MAD relaxed 112 starts, which were made by docking it at random sites. It then tried 96 changes to the lowest. Another learned potential relaxed 144 more starts. DFT relaxed 6 of the proposed structures.", "known_errors": ["Against 9 binding energies of H, O and small molecules on Ru, Rh and Ir, derived from measurements, the mean absolute error was 0.33 eV (29% of the mean size) in rev-vdW-DF2, 0.49 (43%) in r²SCAN+rVV10, 0.33 (29%) in optB88-vdW and 0.29 (25%) in RPBE. In rev-vdW-DF2, all of them were too strong. RPBE's error is mostly that of NH₃ and two alkanes, which it binds too weakly or not at all. In rev-vdW-DF2, 7 differences between them of over 0.2 eV (0.61 on average) were 25% off, and 100% had the right sign. So rev-vdW-DF2 missed our pass mark (0.2 eV and 25%, with differences under 50% off and 85% right in sign). Trends between faces are barely tested. No measured case had a halogen, a precursor or a large ligand, or was on Mo or a compound.", "In all 26 whole reactions that were checked against tabulated enthalpies (of metal halides, carbonyls and RuO₄), all four methods put the way from the gaseous precursor to the film too far uphill, by a mean 1.6 to 1.9 eV a molecule (47% to 57% of the mean size). Their spread doesn't show this error, and how it's shared among the steps is unknown.", "A random 75 early fragments were searched again, about three times as hard and from another seed. In rev-vdW-DF2 that found a state over 0.1 eV lower (3% of a mean formation energy) in 6 of them, by at most 0.8 eV. The larger ones among them had had about 50 to 65 starts on PET-MAD, where later ones have 112."], "first_starts_that_became_something_else_on_PET-MAD": {"Al(EtCp)* + CH3*": 9, "Al(CH3)* + (EtCp)*": 4, "Al(cyclo[C(CHCH3)CHCHCHCH])(CH3)* + H*": 1, "Al(cyclo[C(CH2CH3)CHCCHCH])(CH3)* + H*": 1}, "formation_energy_eV": {"reaction": "Al(solid) + 8 CH4(g) → Al(EtCp)(CH3)* + 10 H2(g)", "rev-vdW-DF2": 4.64, "r²SCAN+rVV10": 5.39, "optB88-vdW": 4.65, "RPBE": 7.63, "range": "2.99 eV, 54% of their mean size (0.75 eV without RPBE)", "signs": "agree"}, "in_rev-vdW-DF2": {"bonded": "Al to 2 Al and 2 Ru; C to 1 Ru (×4); C to 1 Al", "bonds_to_the_slab_Å": {"Al1–Ru(s)": [2.52, 2.53], "Al1–Al(s)": [2.61, 3.01], "C13–Ru(s)": [2.3], "C14–Ru(s)": [2.23], "C16–Ru(s)": [2.23], "C18–Ru(s)": [2.27], "C20–Al(s)": [2.27]}, "own_bonds_Å": {"Al1–C2": 1.98, "C6–C10": 1.52, "C10–C13": 1.52, "C13–C14": 1.44, "C14–C16": 1.48, "C16–C18": 1.43, "Al1–C20": 2.25, "C13–C20": 1.53, "C18–C20": 1.52}, "bader_charge_e": 0.08, "bader_charges_e": {"Al1": 1.92, "C2": -0.7, "C6": 0.03, "C10": 0.05, "C13": -0.12, "C14": -0.14, "C16": -0.14, "C18": -0.16, "C20": -0.69}, "work_function_eV": {"clean": 4.91, "with_it": 4.24}, "d_band_centre_of_the_bonded_atoms_when_clean_eV": -0.83, "largest_move_of_a_slab_atom_Å": 0.15, "wavenumbers_cm-1": "66 82 104 111 120 137 143 167 190 199 228 232 262 287 324 374 427 498 551 603 616 620 654 723 742 777 791 821 875 923 951 954 973 1002 1035 1040 1081 1150 1158 1177 1233 1267 1305 1315 1325 1360 1374 1392 1399 1419 1427 2667 2841 2858 2876 2915 2971 2990 3002 3020 3057 3065 3077", "poses_and_their_eV_above_it_on_the_structures_mesh": [["Al to 2 Al and 2 Ru; C to 1 Ru (×4); C to 1 Al", 0.0], ["Al to 2 Al and 2 Ru; C to 1 Ru (×4); C to 1 Al", 0.09], ["Al to 2 Al and 2 Ru; C to 1 Ru (×3)", 0.1]], "structure_Å": "Al1 0.00 0.00 1.89; C2 -0.69 0.52 3.67; H3 -0.99 -0.36 4.26; H4 -1.56 1.18 3.56; H5 0.08 1.07 4.25; C6 0.91 -5.11 3.08; H7 1.92 -5.47 3.34; H8 0.19 -5.53 3.79; H9 0.66 -5.57 2.08; C10 0.82 -3.59 3.04; H11 0.91 -3.22 4.08; H12 -0.20 -3.29 2.72; C13 1.85 -2.84 2.22; C14 3.23 -3.20 2.17; H15 3.61 -4.13 2.60; C16 4.08 -1.99 2.16; H17 5.07 -1.99 2.61; C18 3.21 -0.84 2.16; H19 3.51 0.10 2.61; C20 1.78 -1.31 2.32; H21 1.42 -1.04 3.33; Al(s) -1.90 1.36 -0.01; Al(s) 1.53 -1.07 0.07; Ru(s) 0.70 1.46 -0.05; Ru(s) -1.15 -1.13 -0.05; Ru(s) 2.44 -3.53 0.10; Ru(s) 4.15 -1.12 0.11"}, "doubts": ["Some of these results are doubtful; see the notes after them."], "notes_on_the_results": {"doubts": ["It has a ring that lies on the slab, and holds its Al by only one carbon, so it's well on the way to splitting.", "In DFT 2 of its 6 starts didn't stay whole, and the lowest of those became Al(CH3)* + (EtCp)*, so this minimum may be a high and short-lived one, whose energy is no guide to how strongly the face binds it."]}, "run_times": ["a search for a fragment's poses with the learned potential PET-MAD (85 atoms): 680 s on 16 vCPUs (Intel Xeon).", "relaxations with a learned potential, and not DFT (85 atoms): 38 s on one shared H100.", "rev-vdW-DF2 relaxation of a slab, 7 runs (64 to 85 atoms): 22 to 335 s each on 16 vCPUs (AMD EPYC, Intel Xeon).", "rev-vdW-DF2 single point on a slab, with a search for lower electronic states, 4 runs (64 to 85 atoms): 15 to 615 s each on 16 vCPUs (AMD EPYC, Intel Xeon).", "r²SCAN+rVV10 single point on a slab, with a search for lower electronic states, 2 runs (64 to 85 atoms): 102 to 202 s each on 16 vCPUs (AMD EPYC, Intel Xeon).", "optB88-vdW single point on a slab, with a search for lower electronic states, 2 runs (64 to 85 atoms): 29 to 43 s each on 16 vCPUs (AMD EPYC, Intel Xeon).", "RPBE single point on a slab, with a search for lower electronic states, 2 runs (64 to 85 atoms): 24 to 30 s each on 16 vCPUs (AMD EPYC).", "rev-vdW-DF2 force constants of an adsorbate by finite differences in the DFT code, 4 runs (85 atoms): 342 to 829 s each on 16 vCPUs (AMD EPYC, Intel Xeon)."]}